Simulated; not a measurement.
{"formula": "VMnRuPt", "space_group": "Pmmm", "property": "optical response and colour of a metal", "method": {"name": "r²SCAN", "program": "dft", "known_error": "In our tests on 21 metals, its reflectance near 633 nm missed the measured one by 4 percentage points in the median, but by 19 to 28 in copper, TiN and AuAl₂, and in an earlier test by 38 in VN."}, "notes": ["The spectrum is that of independent particles, without local fields or spin–orbit coupling. The free electrons' damping isn't calculated, but taken as 0.1 eV. The transitions between bands are smeared by 0.1 eV, and their lifetimes, which would smooth peaks and dips, are left out.", "A reflectance is a flat surface's at normal incidence, and the colour is that of its mirror reflection in daylight. They and ε are means over polarisations. The film is free-standing and has that mean ε, and the sunlight is AM1.5G. The sphere is far smaller than the wavelength, and a value for a range is a mean over photon energy.", "These are the figures of the magnetic order that is given, and can change much with that order. The plasma energy and colour can be far off if the moments are false.", "The lowest plasmon is taken as the first energy at which ε₁ rises through zero with an ε₂ under 2, or under 5 if that zero is sharp. The strongest peak of energy loss can lie far higher. Over 8 eV ε₁ often grazes zero, so the plasmon can be many eV wide, and another zero could have counted. Its energy hasn't been tested against measurement.", "The remaining notes are on the crystal's structure and ground state.", "r²SCAN can give a metal moments that are too large, or that the real one lacks, and can choose the wrong order."], "structure": {"cell": {"a": 3.534, "b": 3.873, "c": 4.095}, "sites": [["V", "1a", 0, 0, 0], ["Mn", "1g", 0, 0.5, 0.5], ["Ru", "1f", 0.5, 0.5, 0], ["Pt", "1d", 0.5, 0, 0.5]], "relaxed_in": "r²SCAN", "starting_structure": "a calculated one from the Alexandria database"}, "values": {"unscreened_plasma_energy_of_free_electrons_eV": 4.78, "least_unscreened_plasma_energy_over_polarisations_eV": 4.58, "polarisation_of_plasmon_and_onset": "none, as they are those of the mean ε", "lowest_plasmon_eV": 11.78, "interband_onset_eV": null, "reflectance_percent": {"450 nm": 66, "550 nm": 60, "633 nm": 59, "650 nm": 59}, "permittivity_at_633_nm": {"ε1": 8.8, "ε2": 35}, "interband_ε2": {"0.5 eV": 52, "0.75 eV": 39, "1 eV": 31, "1.25 eV": 36, "1.5 eV": 35, "2 eV": 35, "3 eV": 24, "5 eV": 8.0}, "colour_CIELAB": {"L*": 82, "a*": 0, "b*": -4, "C*": 4}, "sunlight_absorbed_by_an_opaque_piece_percent": 38, "daylight_through_a_10_nm_film_percent": 11, "width_of_hyperbolic_range_eV": 0.0, "absorption_of_a_small_sphere_in_water_um2_per_um3": {"400 to 700 nm": 8.0, "700 to 1350 nm": 3.7}, "mean_interband_ε2_from_800_to_2500_nm": 36}, "ground_state": {"method": "r²SCAN", "program": "dft", "energy_above_hull_meV_per_atom": 137, "magnetic_order": "ferrimagnetic"}, "notes_on_the_results": {"notes": ["The free electrons' plasma energy is 4.78 eV (4.8 along a, 4.9 along b and 4.6 along c). The mean ε₁ first rises through zero at 0.95 eV, but with an ε₂ of 35 that is too damped to count as a plasmon. The lowest zero that is sharp, or has little loss, is the plasmon at 11.78 eV.", "The mean ε₂ of the transitions between bands is already over 1 at 0.3 eV, the lowest energy that is looked at, so no onset is given. A clear window, in which it stays under 1 just above the plasmon, is looked for only where the plasmon lies under 5 eV.", "At 633 nm, depending on the polarisation, it reflects 60% along a, 58% along b and 60% along c, a contrast of 2 points.", "The absorption of a small sphere of it in water has no strong, clear peak between 0.5 and 5 eV, but rises to 64 μm² per μm³ by 5 eV. The sphere's plasmon needs ε₁ near −3.5 and a small ε₂.", "From 0.82 eV to 1.04 eV, ε₁ is negative for one polarisation and positive for another, and that is the widest of several such stretches. But to count as hyperbolic it has to be larger in size than ε₂ in both, and no such range is 0.05 eV wide. Within that stretch it comes nearest at 0.94 eV, where ε is −7.0 + 34i along a, 7.8 + 36i along b and −3.0 + 38i along c."]}, "run_times": {"this_property": ["r²SCAN single point with independent-particle optics (4 atoms, 3,696 k-points, 1,848-point k-mesh for the optics, 72 bands, k·p interpolation between the k-points, spin-polarised): 54 s on 16 vCPUs (AMD EPYC)."]}}